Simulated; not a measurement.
{"material": "MgAg on O-terminated diamond(110)", "family": "contacts to diamond", "design": {"semiconductor": "diamond", "face": "(110)", "contact": "MgAg", "termination": "O"}, "name": "MgAg on O-terminated diamond(110)", "semiconductor": "diamond", "semiconductor_face": "(110)", "contact": "MgAg", "contact_structure": "relaxed from COD 1509456", "contact_space_group": "Pm-3m", "spin": "none, so any magnetic order is left out", "terminating_element": "O", "segregated_element": null, "method": "Periodic cells of alternating semiconductor and contact, each with two interfaces and its own orientation of the contact, which takes the strain. The learned potential PET-MAD chose each cell's endings and arrangement. Our DFT code then relaxed all but the semiconductor's middle in r²SCAN (PAW, 480 eV). A barrier joins r²SCAN's Fermi level to the bulk's HSE06 band edges through the electrostatic potential in that middle, with spin–orbit coupling in the valence edge. It and the interface energy are means of the cell's two interfaces. The interface energy is against the bulk semiconductor and the strained contact, whose strain energy is the learned potential's, at the chemical potentials given, which are in the middle of any range that is left free, and against the pure element for any added atoms. That with no reservoir has each cell at the potentials that favour it least, of those that the two crystals allow. A relaxation has settled once its forces are under 0.12 eV/Å and the next step promises under 0.03 eV, or once they are under 0.35 eV/Å and two steps have gained under 0.03 eV.", "check_against_measurements": {"summary": "This method failed its comparison with measurements on such contacts. Against published hole barriers of 38 contacts on bare or terminated diamond, it was 0.62 eV off (root mean square), and 0.31 eV too high on average. The difference between two contacts or terminations was 0.66 eV off, which ties with the 0.67 eV of predicting none. Compounds and interface energies are unchecked. That comparison came before terminated faces were made to keep their order, and a rerun of most of those cases was no better. The calculated gap is 5.30 eV, against a measured 5.47 (as quoted by Baumann and Nemanich, Journal of Applied Physics 83, 2072, 1998). So these values are this method's, and aren't known to be a real contact's.", "properties": {}}, "notes": ["with one cell, the barrier is that of the arrangement found, and another search could give a different one", "the interface energy includes the added atoms' binding, against their own gas or crystal, so it can be negative", "every interface is clean and at 0 K; the search lets the outer 3 to 4 Å of each crystal mix, which for a reactive metal can take up most or all of the contact, as that may be only 11 Å thick", "the search is short and can miss the lowest arrangement, and the barriers have no image lowering or band bending", "the k-mesh is shifted to leave out the zone's centre, so states at a band's very edge aren't sampled; a negative barrier means that the Fermi level lies in the band, and its size is rough", "VASP supplied the band edges' small steps from the k-mesh to the true extrema, and the spin–orbit shift", "each face has one terminating atom for each of its outer atoms, and the search favoured arrangements that keep that layer on it under the contact"], "electron_barrier_eV": 2.9, "hole_barrier_eV": 2.4, "hse06_band_gap_eV": 5.3, "interface_energy_J_per_m2": -1.18, "interface_energy_with_no_reservoir_J_per_m2": -1.02, "values_are": "means over the cells", "cells_without_a_result": 0, "barrier_standard_error_eV": 1.14, "barrier_standard_error_is": "from the difference between a cell's two interfaces", "chemical_potentials_against_the_elements_eV": {"C": 0.0, "Mg": -0.21, "Ag": -0.21}, "cells": [{"contact_face": "(100)", "contact_strains_percent": [2.3, -3.6], "area_angstrom2": 53.8, "formula": "C168Ag20Mg25O24", "electron_barrier_eV": 2.9, "hole_barrier_eV": 2.4, "interface_energy_J_per_m2": -1.18, "rough_electron_barriers_at_the_semiconductors_upper_and_lower_faces_from_the_field_in_its_middle_eV": [1.76, 4.04], "k_mesh": [4, 4, 1], "largest_force_eV_per_angstrom": 0.258, "relaxation_settled": true, "thickest_mixed_layer_angstrom": 0.0, "contact_atoms": 45, "contact_atoms_over_3.6_angstrom_from_the_semiconductors": 35, "structure_from_the_learned_potential": {"lattice_angstrom": [[0.0, 7.121, 0.0], [-7.553, 0.0, 0.0], [-2.018, 1.425, 35.363]], "species": ["Ag", "Ag", "Ag", "Ag", "Ag", "Mg", "Mg", "Mg", "Mg", "Mg", "O", "O", "O", "O", "O", "O", "O", "O", "O", "O", "O", "O", "C", "C", "C", "C", "C", "C", "C", "C", "C", "C", "C", "C", "C", "C", "C", "C", "C", "C", "C", "C", "C", "C", "C", "C", "C", "C", "C", "C", "C", "C", "C", "C", "C", "C", "C", "C", "C", "C", "C", "C", "C", "C", "C", "C", "C", "C", "C", "C", "C", "C", "C", "C", "C", "C", "C", "C", "C", "C", "C", "C", "C", "C", "C", "C", "C", "C", "C", "C", "C", "C", "C", "C", "C", "C", "C", "C", "C", "C", "C", "C", "C", "C", "C", "C", "C", "C", "C", "C", "C", "C", "C", "C", "C", "C", "C", "C", "C", "C", "C", "C", "C", "C", "C", "C", "C", "C", "C", "C", "C", "C", "C", "C", "C", "C", "C", "C", "C", "C", "C", "C", "C", "C", "C", "C", "C", "C", "C", "C", "C", "C", "C", "C", "C", "C", "C", "C", "C", "C", "C", "C", "C", "C", "C", "C", "C", "C", "C", "C", "C", "C", "C", "C", "C", "C", "C", "C", "C", "C", "C", "C", "C", "C", "C", "C", "C", "C", "C", "C", "O", "O", "O", "O", "O", "O", "O", "O", "O", "O", "O", "O", "Mg", "Mg", "Mg", "Mg", "Mg", "Ag", "Ag", "Ag", "Ag", "Ag", "Mg", "Mg", "Mg", "Mg", "Mg", "Ag", "Ag", "Ag", "Ag", "Ag", "Mg", "Mg", "Mg", "Mg", "Mg", "Ag", "Ag", "Ag", "Ag", "Ag", "Mg", "Mg", "Mg", "Mg", "Mg"], "cartesian_positions_angstrom": [[-4.401, 5.79, -12.756], [-7.382, 4.438, -12.698], [-1.424, 0.029, -12.699], [-5.832, 1.631, -12.66], [-2.971, 2.824, -12.661], [-0.634, 2.227, -10.669], [-6.372, 6.5, -10.627], [-2.433, 5.071, -10.628], [-3.223, 0.684, -10.548], [-5.588, 3.766, -10.552], [-2.169, 3.366, -9.717], [-6.65, 1.083, -9.719], [-4.777, 6.92, -9.644], [-4.028, 4.644, -9.652], [-7.251, 3.115, -9.374], [-0.336, 6.465, -9.382], [-0.923, 5.128, -9.366], [-1.557, 1.326, -9.374], [-2.669, 6.441, -9.23], [-6.139, 5.126, -9.232], [-5.066, 2.563, -9.098], [-3.734, 1.884, -9.084], [-2.408, 3.65, -8.353], [-6.409, 0.795, -8.353], [-5.031, 0.095, -8.321], [-3.781, 4.357, -8.326], [-7.453, 3.596, -8.147], [-1.353, 0.854, -8.142], [-1.158, 4.472, -8.12], [-0.102, 7.089, -8.119], [-2.593, 7.098, -8.091], [-6.211, 4.469, -8.09], [-4.975, 3.484, -8.024], [-3.829, 0.956, -8.018], [-5.022, 6.236, -6.988], [-3.79, 5.327, -6.991], [-6.323, 1.768, -6.971], [-2.477, 2.68, -6.972], [-7.537, 2.665, -6.938], [-1.261, 1.79, -6.934], [-1.252, 5.354, -6.907], [-2.554, 6.206, -6.891], [-0.006, 6.221, -6.899], [-6.262, 5.364, -6.892], [-3.763, 1.81, -6.84], [-5.036, 2.64, -6.834], [-2.51, 3.57, -5.704], [-3.78, 4.446, -5.692], [-6.291, 0.876, -5.7], [-5.019, 7.122, -5.691], [-1.263, 0.887, -5.663], [-7.544, 3.565, -5.665], [-1.255, 4.453, -5.664], [-7.55, 0.003, -5.66], [-2.522, 7.105, -5.638], [-6.28, 4.463, -5.639], [-5.039, 3.553, -5.629], [-3.762, 0.897, -5.632], [-3.777, 5.344, -4.42], [-6.293, 1.777, -4.416], [-5.035, 6.228, -4.416], [-2.518, 2.672, -4.419], [-1.26, 1.782, -4.411], [0.003, 2.669, -4.413], [-1.253, 5.336, -4.402], [-7.557, 6.234, -4.404], [-2.511, 6.22, -4.393], [-6.298, 5.35, -4.396], [-3.777, 1.78, -4.389], [-5.039, 2.672, -4.389], [0.0, 0.0, -3.147], [-1.259, 4.451, -3.147], [0.0, 3.561, -3.147], [-1.259, 0.89, -3.147], [-5.036, 0.0, -3.147], [-6.294, 4.451, -3.147], [-5.036, 3.561, -3.147], [-6.294, 0.89, -3.147], [-2.518, 0.0, -3.147], [-3.777, 4.451, -3.147], [-2.518, 3.561, -3.147], [-3.777, 0.89, -3.147], [-6.294, 1.78, -1.888], [0.0, 6.231, -1.888], [-6.294, 5.341, -1.888], [0.0, 2.67, -1.888], [-3.777, 1.78, -1.888], [-5.036, 6.231, -1.888], [-3.777, 5.341, -1.888], [-5.036, 2.67, -1.888], [-1.259, 1.78, -1.888], [-2.518, 6.231, -1.888], [-1.259, 5.341, -1.888], [-2.518, 2.67, -1.888], [-5.036, 3.561, -0.629], [-6.294, 0.89, -0.629], [-5.036, 0.0, -0.629], [-6.294, 4.451, -0.629], [-2.518, 3.561, -0.629], [-3.777, 0.89, -0.629], [-2.518, 0.0, -0.629], [-3.777, 4.451, -0.629], [0.0, 3.561, -0.629], [-1.259, 0.89, -0.629], [0.0, 0.0, -0.629], [-1.259, 4.451, -0.629], [-3.777, 5.341, 0.629], [-5.036, 2.67, 0.629], [-3.777, 1.78, 0.629], [-5.036, 6.231, 0.629], [-1.259, 5.341, 0.629], [-2.518, 2.67, 0.629], [-1.259, 1.78, 0.629], [-2.518, 6.231, 0.629], [-6.294, 5.341, 0.629], [-7.553, 2.67, 0.629], [-6.294, 1.78, 0.629], [-7.553, 6.231, 0.629], [-2.518, 0.0, 1.888], [-3.777, 4.451, 1.888], [-2.518, 3.561, 1.888], [-3.777, 0.89, 1.888], [0.0, 0.0, 1.888], [-1.259, 4.451, 1.888], [0.0, 3.561, 1.888], [-1.259, 0.89, 1.888], [-5.036, 0.0, 1.888], [-6.294, 4.451, 1.888], [-5.036, 3.561, 1.888], [-6.294, 0.89, 1.888], [-1.259, 1.78, 3.147], [-2.518, 6.231, 3.147], [-1.259, 5.341, 3.147], [-2.518, 2.67, 3.147], [-6.294, 1.78, 3.147], [-7.553, 6.231, 3.147], [-6.294, 5.341, 3.147], [-7.553, 2.67, 3.147], [-3.777, 1.78, 3.147], [-5.036, 6.231, 3.147], [-3.777, 5.341, 3.147], [-5.036, 2.67, 3.147], [-1.259, 4.449, 4.399], [-1.258, 0.888, 4.401], [-2.519, -0.003, 4.404], [-2.521, 3.559, 4.405], [-5.026, 0.005, 4.402], [-5.042, 3.565, 4.398], [-6.294, 0.884, 4.398], [-6.306, 4.45, 4.4], [-3.77, 0.891, 4.417], [-0.001, 0.005, 4.411], [-7.558, 3.56, 4.417], [-3.779, 4.443, 4.408], [-1.252, 5.336, 5.648], [-2.526, 2.672, 5.657], [-5.03, 6.242, 5.657], [-2.525, 6.229, 5.654], [-6.291, 5.333, 5.653], [-1.256, 1.777, 5.651], [-5.028, 2.674, 5.65], [-6.299, 1.778, 5.649], [-3.777, 1.785, 5.695], [0.008, 6.218, 5.675], [-0.001, 2.661, 5.692], [-3.782, 5.347, 5.674], [-1.249, 0.873, 6.892], [-6.293, 4.433, 6.902], [-2.523, 3.579, 6.898], [-1.261, 4.434, 6.892], [-6.29, 0.871, 6.893], [-5.026, 0.025, 6.902], [-2.515, 0.023, 6.893], [-5.036, 3.577, 6.896], [0.006, 7.11, 6.97], [-3.779, 4.464, 6.971], [-3.771, 0.904, 6.993], [-7.552, 3.556, 6.981], [-1.288, 5.323, 8.077], [-6.251, 5.325, 8.084], [-2.477, 6.251, 8.076], [-5.073, 6.258, 8.088], [-1.301, 1.752, 8.094], [-2.471, 2.696, 8.097], [-6.25, 1.75, 8.09], [-5.075, 2.702, 8.094], [-7.553, 6.104, 8.3], [-3.771, 5.474, 8.298], [-7.54, 2.502, 8.342], [-3.787, 1.95, 8.352], [-1.345, 4.525, 9.259], [-2.433, 7.044, 9.26], [-2.299, 3.459, 9.276], [-1.482, 0.986, 9.273], [-6.157, 4.551, 9.275], [-5.181, 7.023, 9.282], [-5.186, 3.488, 9.297], [-6.144, 0.965, 9.299], [-0.018, 6.314, 9.693], [-3.76, 5.259, 9.693], [-3.833, 1.777, 9.813], [-7.493, 2.673, 9.808], [-7.517, 4.636, 10.764], [-3.815, 6.936, 10.768], [-0.484, 0.713, 10.897], [-5.663, 2.229, 10.908], [-3.284, 3.749, 10.907], [-1.879, 5.793, 12.756], [-5.137, 4.359, 12.807], [-6.194, 0.103, 12.806], [-3.296, 1.513, 12.887], [-0.473, 2.952, 12.893], [-4.104, 6.472, 14.433], [-2.711, 3.7, 14.415], [-1.06, 0.763, 14.42], [-7.22, 5.115, 14.44], [-5.662, 2.233, 14.452], [-3.37, 1.52, 16.088], [-1.893, 5.792, 16.096], [-0.407, 2.945, 16.089], [-6.384, 0.09, 16.103], [-4.934, 4.38, 16.1], [-4.136, 6.512, 17.764], [-2.652, 3.659, 17.762], [-1.127, 0.799, 17.757], [-7.186, 5.082, 17.749], [-5.659, 2.23, 17.744], [-3.39, 1.523, 19.435], [-1.893, 5.794, 19.436], [-0.386, 2.953, 19.382], [-6.414, 0.095, 19.387], [-4.91, 4.359, 19.382], [-4.163, 6.444, 21.103], [-2.643, 3.658, 21.155], [-1.121, 0.866, 21.103], [-7.174, 5.09, 21.047], [-5.668, 2.219, 21.043]]}, "structure_relaxed_in_r2scan": {"lattice_angstrom": [[0.0, 7.121, 0.0], [-7.553, 0.0, 0.0], [-2.007, 1.42, 35.34]], "species": ["Ag", "Ag", "Ag", "Ag", "Ag", "Mg", "Mg", "Mg", "Mg", "Mg", "O", "O", "O", "O", "O", "O", "O", "O", "O", "O", "O", "O", "C", "C", "C", "C", "C", "C", "C", "C", "C", "C", "C", "C", "C", "C", "C", "C", "C", "C", "C", "C", "C", "C", "C", "C", "C", "C", "C", "C", "C", "C", "C", "C", "C", "C", "C", "C", "C", "C", "C", "C", "C", "C", "C", "C", "C", "C", "C", "C", "C", "C", "C", "C", "C", "C", "C", "C", "C", "C", "C", "C", "C", "C", "C", "C", "C", "C", "C", "C", "C", "C", "C", "C", "C", "C", "C", "C", "C", "C", "C", "C", "C", "C", "C", "C", "C", "C", "C", "C", "C", "C", "C", "C", "C", "C", "C", "C", "C", "C", "C", "C", "C", "C", "C", "C", "C", "C", "C", "C", "C", "C", "C", "C", "C", "C", "C", "C", "C", "C", "C", "C", "C", "C", "C", "C", "C", "C", "C", "C", "C", "C", "C", "C", "C", "C", "C", "C", "C", "C", "C", "C", "C", "C", "C", "C", "C", "C", "C", "C", "C", "C", "C", "C", "C", "C", "C", "C", "C", "C", "C", "C", "C", "C", "C", "C", "C", "C", "C", "C", "O", "O", "O", "O", "O", "O", "O", "O", "O", "O", "O", "O", "Mg", "Mg", "Mg", "Mg", "Mg", "Ag", "Ag", "Ag", "Ag", "Ag", "Mg", "Mg", "Mg", "Mg", "Mg", "Ag", "Ag", "Ag", "Ag", "Ag", "Mg", "Mg", "Mg", "Mg", "Mg", "Ag", "Ag", "Ag", "Ag", "Ag", "Mg", "Mg", "Mg", "Mg", "Mg"], "cartesian_positions_angstrom": [[-4.402, 5.789, -12.748], [-7.382, 4.441, -12.66], [-1.417, 0.014, -12.662], [-5.831, 1.591, -12.676], [-2.997, 2.866, -12.673], [-0.626, 2.223, -10.707], [-6.376, 6.493, -10.651], [-2.435, 5.078, -10.654], [-3.382, 0.69, -10.667], [-5.427, 3.761, -10.666], [-2.178, 3.381, -9.75], [-6.634, 1.07, -9.747], [-4.786, 6.858, -9.616], [-4.023, 4.715, -9.618], [-7.355, 3.082, -9.309], [-0.328, 6.433, -9.348], [-0.932, 5.14, -9.351], [-1.454, 1.368, -9.311], [-2.643, 6.521, -9.277], [-6.162, 5.049, -9.274], [-5.237, 2.692, -9.113], [-3.573, 1.755, -9.11], [-2.413, 3.634, -8.376], [-6.399, 0.82, -8.372], [-5.013, 0.081, -8.327], [-3.797, 4.376, -8.328], [-7.484, 3.577, -8.118], [-1.321, 0.876, -8.12], [-1.17, 4.487, -8.115], [-0.085, 7.084, -8.113], [-2.558, 7.081, -8.103], [-6.245, 4.491, -8.098], [-5.016, 3.471, -8.073], [-3.789, 0.978, -8.07], [-5.023, 6.244, -7.001], [-3.787, 5.331, -7.002], [-6.314, 1.767, -6.978], [-2.494, 2.689, -6.979], [-7.542, 2.656, -6.921], [-1.267, 1.798, -6.924], [-1.25, 5.347, -6.896], [-2.538, 6.198, -6.908], [-0.006, 6.224, -6.894], [-6.269, 5.375, -6.906], [-3.763, 1.806, -6.858], [-5.043, 2.645, -6.86], [-2.519, 3.576, -5.703], [-3.79, 4.448, -5.705], [-6.299, 0.878, -5.705], [-5.027, 7.128, -5.701], [-1.263, 0.895, -5.667], [-7.544, 3.56, -5.664], [-1.257, 4.446, -5.661], [-7.556, 0.002, -5.658], [-2.518, 7.109, -5.653], [-6.284, 4.461, -5.654], [-5.042, 3.552, -5.644], [-3.765, 0.893, -5.644], [-3.775, 5.338, -4.422], [-6.293, 1.774, -4.419], [-5.031, 6.232, -4.422], [-2.519, 2.675, -4.419], [-1.262, 1.779, -4.407], [0.002, 2.671, -4.407], [-1.256, 5.336, -4.403], [-7.551, 6.231, -4.4], [-2.516, 6.226, -4.402], [-6.29, 5.342, -4.404], [-3.776, 1.777, -4.396], [-5.037, 2.672, -4.394], [0.0, 0.0, -3.147], [-1.259, 4.451, -3.147], [0.0, 3.561, -3.147], [-1.259, 0.89, -3.147], [-5.036, 0.0, -3.147], [-6.294, 4.451, -3.147], [-5.036, 3.561, -3.147], [-6.294, 0.89, -3.147], [-2.518, 0.0, -3.147], [-3.777, 4.451, -3.147], [-2.518, 3.561, -3.147], [-3.777, 0.89, -3.147], [-6.294, 1.78, -1.888], [0.0, 6.231, -1.888], [-6.294, 5.341, -1.888], [0.0, 2.67, -1.888], [-3.777, 1.78, -1.888], [-5.036, 6.231, -1.888], [-3.777, 5.341, -1.888], [-5.036, 2.67, -1.888], [-1.259, 1.78, -1.888], [-2.518, 6.231, -1.888], [-1.259, 5.341, -1.888], [-2.518, 2.67, -1.888], [-5.036, 3.561, -0.629], [-6.294, 0.89, -0.629], [-5.036, 0.0, -0.629], [-6.294, 4.451, -0.629], [-2.518, 3.561, -0.629], [-3.777, 0.89, -0.629], [-2.518, 0.0, -0.629], [-3.777, 4.451, -0.629], [0.0, 3.561, -0.629], [-1.259, 0.89, -0.629], [0.0, 0.0, -0.629], [-1.259, 4.451, -0.629], [-3.777, 5.341, 0.629], [-5.036, 2.67, 0.629], [-3.777, 1.78, 0.629], [-5.036, 6.231, 0.629], [-1.259, 5.341, 0.629], [-2.518, 2.67, 0.629], [-1.259, 1.78, 0.629], [-2.518, 6.231, 0.629], [-6.294, 5.341, 0.629], [-7.553, 2.67, 0.629], [-6.294, 1.78, 0.629], [-7.553, 6.231, 0.629], [-2.518, 0.0, 1.888], [-3.777, 4.451, 1.888], [-2.518, 3.561, 1.888], [-3.777, 0.89, 1.888], [0.0, 0.0, 1.888], [-1.259, 4.451, 1.888], [0.0, 3.561, 1.888], [-1.259, 0.89, 1.888], [-5.036, 0.0, 1.888], [-6.294, 4.451, 1.888], [-5.036, 3.561, 1.888], [-6.294, 0.89, 1.888], [-1.259, 1.78, 3.147], [-2.518, 6.231, 3.147], [-1.259, 5.341, 3.147], [-2.518, 2.67, 3.147], [-6.294, 1.78, 3.147], [-7.553, 6.231, 3.147], [-6.294, 5.341, 3.147], [-7.553, 2.67, 3.147], [-3.777, 1.78, 3.147], [-5.036, 6.231, 3.147], [-3.777, 5.341, 3.147], [-5.036, 2.67, 3.147], [-1.256, 4.452, 4.402], [-1.259, 0.891, 4.404], [-2.52, -0.0, 4.402], [-2.517, 3.56, 4.403], [-5.031, -0.002, 4.402], [-5.035, 3.559, 4.405], [-6.291, 0.89, 4.403], [-6.294, 4.453, 4.401], [-3.776, 0.891, 4.414], [0.001, 0.002, 4.416], [-7.552, 3.563, 4.413], [-3.776, 4.449, 4.415], [-1.259, 5.336, 5.656], [-2.519, 2.674, 5.659], [-5.031, 6.235, 5.656], [-2.521, 6.236, 5.655], [-6.297, 5.338, 5.655], [-1.252, 1.777, 5.662], [-5.031, 2.67, 5.66], [-6.299, 1.776, 5.661], [-3.773, 1.787, 5.69], [-0.002, 6.221, 5.687], [0.001, 2.666, 5.69], [-3.776, 5.349, 5.686], [-1.253, 0.871, 6.901], [-6.298, 4.436, 6.898], [-2.522, 3.576, 6.901], [-1.256, 4.432, 6.897], [-6.294, 0.869, 6.901], [-5.03, 0.016, 6.897], [-2.519, 0.018, 6.897], [-5.035, 3.58, 6.899], [0.002, 7.105, 6.98], [-3.777, 4.464, 6.98], [-3.777, 0.903, 6.982], [-7.55, 3.548, 6.985], [-1.293, 5.311, 8.1], [-6.253, 5.311, 8.103], [-2.478, 6.258, 8.098], [-5.073, 6.258, 8.1], [-1.308, 1.741, 8.113], [-2.47, 2.705, 8.113], [-6.246, 1.736, 8.111], [-5.082, 2.711, 8.108], [-7.555, 6.093, 8.322], [-3.769, 5.478, 8.321], [-7.543, 2.49, 8.373], [-3.786, 1.955, 8.374], [-1.326, 4.518, 9.266], [-2.446, 7.052, 9.263], [-2.308, 3.472, 9.278], [-1.462, 0.974, 9.279], [-6.175, 4.541, 9.276], [-5.143, 7.027, 9.273], [-5.188, 3.495, 9.296], [-6.136, 0.948, 9.296], [-0.021, 6.33, 9.69], [-3.757, 5.234, 9.689], [-3.826, 1.755, 9.767], [-7.509, 2.686, 9.766], [-7.46, 4.746, 10.92], [-3.862, 6.826, 10.914], [-0.635, 0.687, 11.069], [-5.67, 2.223, 11.0], [-3.143, 3.76, 11.064], [-1.89, 5.788, 12.775], [-5.117, 4.422, 12.802], [-6.203, 0.041, 12.804], [-3.244, 1.491, 12.906], [-0.507, 2.944, 12.909], [-4.103, 6.467, 14.462], [-2.721, 3.694, 14.449], [-1.038, 0.752, 14.456], [-7.22, 5.1, 14.458], [-5.656, 2.23, 14.406], [-3.386, 1.508, 16.06], [-1.883, 5.781, 16.086], [-0.383, 2.941, 16.065], [-6.364, 0.086, 16.099], [-4.946, 4.364, 16.104], [-4.128, 6.508, 17.774], [-2.648, 3.645, 17.758], [-1.124, 0.791, 17.758], [-7.177, 5.077, 17.76], [-5.659, 2.222, 17.75], [-3.39, 1.515, 19.482], [-1.886, 5.781, 19.467], [-0.392, 2.95, 19.421], [-6.409, 0.094, 19.435], [-4.884, 4.341, 19.412], [-4.147, 6.442, 21.088], [-2.642, 3.652, 21.161], [-1.123, 0.846, 21.083], [-7.172, 5.084, 21.032], [-5.65, 2.216, 21.04]]}}], "notes_on_the_results": {"notes": ["the search could add or remove atoms at the chemical potentials given, as if from a reservoir, and the interface energy includes what that gained; had the two crystals been their only source, with pure elements left over, the same cells would give −1.02 J/m², or less if those elements reacted in turn"]}, "run_times": ["structure search with the learned potential PET-MAD, 2 runs (122 to 237 atoms): 762 to 1,507 s each on 16 vCPUs (AMD EPYC).", "r²SCAN relaxation in our DFT code (237 atoms): 711 s on 16 vCPUs (AMD EPYC).", "r²SCAN single point in our DFT code (237 atoms): 725 s on 16 vCPUs (Intel Xeon)."]}